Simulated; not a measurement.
{"formula": "HfO2", "space_group": "P2_1/c", "property": "point defect", "of": {"defect": "As on Hf's site"}, "method": {"name": "DD-RSH-CAM supercell at one k-point, with the atoms relaxed from where r²SCAN left them after a search in PBEsol, and corrected for its size, with r²SCAN's changes of energy in a larger supercell of 144 atoms", "program": "VASP 6.6.1, with our DFT code for the band gap and the permittivities, and pydefect 0.10.1 for the correction", "known_error": "Seventeen donors' levels were 0.19 eV from measured ones on average, but the six deeper than 0.1 eV were 0.4 off and the worst 1.7; those tests had no larger supercell and no relaxation in the hybrid. This method failed a later check on impurities of many sorts, though it would have passed without the cases in Ge. It missed 6 of 24 measured levels, and we allowed at most a fifth. With each missed one put at a band edge, it was off by 19% of the gap on average, and a guess of mid-gap by 28%. That leaves out 82 more, which it hadn't settled or hadn't been run for. Of the 17 in hosts other than Ge it missed 3, and was off by 14%, against that guess's 25%."}, "notes": ["Charges from +1 to −1 were calculated, in a supercell of 72 atoms whose images lie 9.5 Å apart. There, at one mean-value k-point, away from Γ, VASP relaxed 22 defect structures with PBEsol, and then, with r²SCAN, the best at each charge that the defect held. A relaxation stops, often at its first step in the second functional, once it is predicted to gain under 4 meV more in the first or 8 meV in the second, and that gain is counted. One that runs out of steps may have up to 50 meV left. The size correction (after Kumagai and Oba) uses a static permittivity of 15 to 20 by axis.", "Only the nearest neighbours are listed, so longer bonds may be left out.", "The remaining notes are on the crystal's structure and ground state.", "The gap in r²SCAN is typically 20 to 30% too narrow, by our tests."], "structure": {"cell": {"a": 5.115, "b": 5.181, "c": 5.296, "beta": 99.48}, "sites": [["Hf", "4e", 0.2238, 0.0419, 0.2918], ["O", "4e", 0.0519, 0.7424, 0.5216], ["O", "4e", 0.4302, 0.1667, 0.6556]], "relaxed_in": "r²SCAN", "starting_structure": "a measured one from the Crystallography Open Database"}, "values": {"host_band_gap_eV": 6.87, "stable_charges": [1, -1], "transition_levels": [{"charges": "+1/-1", "above_valence_band_eV": 2.97, "below_conduction_band_eV": 3.89}]}, "ground_state": {"method": "r²SCAN", "program": "our DFT code", "energy_above_hull_meV_per_atom": 0, "magnetic_order": "none"}, "notes_on_the_results": {"notes": ["VASP then relaxed the perfect cell and four of the defect's structures in DD-RSH-CAM, on the same lattice. The perfect cell's atoms moved by up to 0.05 Å, which gained 0.12 eV, and the defect's structures were given the same moves beforehand. The valence-band top is the perfect cell's highest level, moved by r²SCAN's step from its k-point to the true top. The gap of 6.87 eV is DD-RSH-CAM's by our DFT code on r²SCAN's structure, plus the 0.10 eV by which relaxing widened it at the cell's k-point. These values leave out spin–orbit coupling, which hardly changes the ground state's gap. DD-RSH-CAM's share of exact exchange falls from 100% at short range to 22% at long range, which is the inverse of the crystal's electronic permittivity, and is half way between at 0.3 Å. Where a band edge is made of d levels whose shell isn't full, DD-RSH-CAM's gap can be far too wide: by 1 to 3 eV in the monoxides from MnO to NiO (Liu et al., 2020, J. Phys.: Condens. Matter 32, 015502). In our tests it is 0.7 eV too wide in TiO₂, whose shell is empty, and in LiCoO₂, whose cobalt has no moment, it is 6.5 eV where HSE06 gives 4.2.", "With r²SCAN, VASP also relaxed the states that are stable or nearly so in a larger supercell, of 144 atoms whose images lie 12.4 Å apart, and corrected them likewise. That changed their energies by +0.03 eV at +1, +0.03 eV at 0 and 0.00 eV at −1. DD-RSH-CAM wasn't run in that cell, and its energies at those charges are given the same changes.", "As the Fermi level rises through the gap, the defect's charge goes from +1 to −1. (+1/−1) lies 2.97 eV above the valence-band top and 3.89 eV below the conduction-band bottom. It takes more than one electron at once (negative U), and there the charge 0 lies 0.58 eV higher.", "Counting from the valence-band top, the study from r²SCAN's energies, in HSE06's gap of 5.7 eV, has (+1/−1) at 2.16 eV. That puts (+1/−1) 3.53 eV below HSE06's conduction-band bottom.", "At a charge of +1, it has 5 O at 1.74 to 1.84 Å, where Hf had 7 O at 2.04 to 2.26 Å (of which 2 O are now 2.54 to 2.86 Å away). At a charge of −1, it has 3 O at 1.80 to 1.83 Å, where Hf had 7 O at 2.04 to 2.26 Å (of which 4 O are now 2.60 to 2.75 Å away), and lies 0.4 Å off the site.", "The defect's own relaxation in DD-RSH-CAM gained 0.20 eV at +1, 0.13 eV at 0 and 0.04 eV at −1.", "The functionals r²SCAN, HSE06 and DD-RSH-CAM agree that this defect can turn positive (a donor level) or negative (an acceptor level), and that it is stable at a charge of +1 and −1. A level counts here however deep it is, and needn't dope the crystal. The one level that can be compared is (+1/−1): r²SCAN, HSE06 and DD-RSH-CAM put it 38%, 39% and 43% of the way up their gaps, and differ by 5% of the gap. These results aren't independent: each hybrid starts from r²SCAN's structures and spins and tries no other charge, and r²SCAN takes HSE06's band edges.", "Across a series of dopants on Hf's site in this crystal, r²SCAN and HSE06 agree on the trend of the levels that both give as values. Among 7 dopants, 18 pairs of those levels have the same charges and lie at least 5% of the gap apart in some functional, and both put 18 of these pairs in the same order. That leaves out any level that one of them doesn't settle, on which they may agree less. On whether a dopant can turn positive, negative, both or neither anywhere in the gap, they agree for 7 of the 7 whose stable charges both give. DD-RSH-CAM has too few of those levels to be compared."]}, "run_times": {"this_property": ["Our DFT code, r²SCAN DFPT permittivity and Born charges with their ground state (12 atoms, 72 k-points, further k-points of its own for the field's response): 16 s on 4 vCPUs (AMD EPYC 9R45).", "Our DFT code, RPA@r²SCAN dielectric matrix at one q-point with its ground state (12 atoms, 4 k-points, 1,243 empty bands, 150 eV screening cutoff): 13 s on 16 vCPUs (AMD EPYC).", "Our DFT code, DD-RSH-CAM single point (12 atoms, 40 k-points): 39 s on 16 vCPUs (AMD EPYC).", "Our DFT code, DD-RSH-CAM's screened stand-in single point with band energies (12 atoms, 40 k-points, bands at 5 k-points): 72 s on 16 vCPUs (AMD EPYC).", "Our DFT code, r²SCAN single point (12 atoms, 72 k-points): 15 s on 4 vCPUs (Intel Xeon).", "Our DFT code, HSE06 single point with band energies (12 atoms, 40 k-points, bands at 5 k-points): 63 s on 16 vCPUs (Intel Xeon).", "Our DFT code, r²SCAN single point with band energies (12 atoms, 126 k-points, bands at 4 k-points): 15 s on 4 vCPUs (Intel Xeon).", "Our DFT code, r²SCAN DFPT Γ-point phonons, permittivity and Born charges with their ground state (12 atoms, 72 k-points, further k-points of its own for the field's response): 29 s on 16 vCPUs (Intel Xeon).", "pydefect, finite-size charge corrections, 33 runs: 1 to 6 s each on 4 vCPUs (AMD EPYC), summing to 1.7 min.", "Its runs, timed or not, include those on the perfect crystal, and the semilocal search for the defect's structures."]}}